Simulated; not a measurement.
{"material": "amorphous ErYO₃ on 4H-SiC", "family": "amorphous insulators on GaN and silicon carbide", "design": {"channel": "4H-SiC", "host": "Y", "guest": "Er", "share": 0.5, "nitrogen": 0}, "what": "band alignment of amorphous ErYO₃ on 4H-SiC(0001)", "method": "The line-up is the mean of the stacks that pass their tests, in r²SCAN, and the insulator's edges are the median of 3 vibrating cells in dielectric-dependent PBE0. All were quenched with the learned potential PET-MAD. The channel's edges are HSE06's, with spin–orbit coupling. The code is our DFT code, but for the channel's lattice and spin–orbit shift and the permittivity, which are VASP's. The interfaces are abrupt, with no interlayer. A stack has a gap if r²SCAN gives it over 0.3 eV at its one k-point. The others are averaged in, and the barriers are unsound if they are the majority. VASP is version 6.6.1, in our patched build r9 for the channel, and its unpatched build for the permittivity. Stacks and cells of the glass are tested by their structures, with limits of our own, and those that fail are left out of the means. A stack fails if no chain of bonds leads through its insulator, if it holds a molecule of N₂, or if it partly crystallised. A cell of the glass fails for either of the last two reasons, and also counts as partly crystallised if neighbouring cations' bond-order vectors q₆ overlap by over 0.5 on average. One with a bond between two anions is also run in r²SCAN on 2×2×2 k-points, and fails unless it has a gap of at least 0.5 eV there. Any that fail several tests are counted under only one. The method's own check against measurements was made without these tests. Here fewer than three stacks passed, which is too few for a mean. The optical permittivity is from r²SCAN in VASP.", "check_against_measurements": {"summary": "Barriers for holes were compared with 18 photoemission values from three groups, mostly of simple oxides on GaN. A change of insulator within one group's values was 0.63 eV off, against 1.03 eV for predicting no change, but among the metal oxides alone it was hardly better than predicting no change. Barriers for electrons failed the same check (1.6 eV off, no better than no change), and oxynitrides, the interface's own dipole and the other properties are unchecked.", "properties": {"barrier for holes": {"bar": "missed, with an error in a change of 0.63 eV, where 0.5 was allowed and predicting no change gives 1.03", "least_change_taken_as_resolved": "0.65 eV"}}, "failed": {"barrier for electrons": "an error in a change of 1.63 eV, against a bar of 0.50 and 1.60 for predicting no change"}}, "known_limit": "Against 12 measured cases on GaN and SiC, ten of this method's conduction edges were within about 0.8 eV, as often high as low. MgO's was about 3 eV too low, and that of an oxide of Al and Ti 1.5 eV too high. So a change in the barrier for electrons between insulators was no better than predicting none. Where our DFT code holds a lanthanide's 4f shell in the core, it uses pslibrary's PAW files with an added f projector. That projector was set by agreement with VASP, so a repeat in VASP isn't wholly independent.", "caveats": ["The learned potential treated Er as Y. DFT has Er with its 4f shell in the core, so the edges leave out any 4f levels.", "By our own rule, a cell is partly crystallised if its cations' strongest Bragg peak is over half a perfect crystal's. Glassy ones have 0.15 to 0.4 of it, and some lie between.", "The hybrid's gaps of these glasses can miss those of real films by about 2 eV either way. Silica's is 9.9 eV against a measured 8.9 (Afanas'ev and Stesmans, 2000), and MgO's barriers on GaN are 2.3 eV for holes and 0.1 for electrons, against a measured 1.2 and 2.8 (Supardan and colleagues, 2019)."], "percent_of_stacks_with_a_gap": null, "channel_gap_ev": 3.137, "values": {"electron_barrier_ev": null, "hole_barrier_ev": null, "insulator_gap_ev": 5.328, "density_g_cm3": 6.789, "optical_permittivity": 3.784}, "standard_errors_of_sampling": {"electron_barrier_ev": null, "hole_barrier_ev": null, "insulator_gap_ev": 0.198, "density_g_cm3": 0.092, "optical_permittivity": 0.035}, "tests_of_the_structures": {"stacks": {"calculated": 10, "passed": 2, "partly_crystallised": 8}, "cells_of_the_glass": {"calculated": 6, "passed": 3, "partly_crystallised": 3}}, "definitions": "The barrier for holes is the channel's valence edge less the insulator's, and that for electrons is the insulator's conduction edge less the channel's. By our own rule, the glass's valence edge passes over one filled level for every 20 anions, which in oxides usually puts it 0.2 to 0.7 eV under the highest, and with nitrogen can put it further. Its conduction edge passes over up to as many empty levels that are spread over fewer than ten atoms.", "notes_on_the_results": {"why_null": "Values of percent_of_stacks_with_a_gap, electron_barrier_ev and hole_barrier_ev that aren't known to be sound are left out."}, "run_times": ["r²SCAN and HSE06 on the channel's crystal in our DFT code (8 atoms): 8 s on 16 vCPUs (Intel Xeon).", "melt, quench and vibrations of the glass with PET-MAD, 6 runs (100 atoms): 722 to 1,623 s each on 4 vCPUs (Intel Xeon).", "r²SCAN relaxation of the glass in our DFT code, 6 runs (100 atoms): 269 to 690 s each on 16 vCPUs (Intel Xeon).", "levels of the glass in our DFT code, once with HSE06 and twice with dielectric-dependent PBE0, 6 runs (100 atoms): 216 to 736 s each on 16 vCPUs (AMD EPYC, Intel Xeon).", "melt and quench of the insulator on the channel with PET-MAD, 10 runs (270 atoms): 977 to 1,685 s each on 16 vCPUs (AMD EPYC, Intel Xeon).", "r²SCAN relaxation of the stack in our DFT code, 10 runs (366 atoms): 201 to 440 s each on 16 vCPUs (AMD EPYC, Intel Xeon)."]}